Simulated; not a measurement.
{"series": "Pt(CH3)3(Cp)* → Pt(CH3)2(Cp)* + CH3* (Cp is cyclopentadienyl, C5H5), on the clean faces of conductors", "what_changes": "the face", "about": "These values are gathered from the members' own records, and the series may have further members that aren't given here. A pair of members is compared in the methods that have both. The methods disagree on it if two put it in opposite orders, each by more than any stated margin, and it's otherwise too close to tell if one is within that margin. Signs are counted likewise. A percentage is null where the mean size is within the margin. Agreement between methods doesn't show that they're right.", "quantities": [{"quantity": "the reaction's energy, in eV", "methods_and_checks": ["Plane-wave PAW DFT. rev-vdW-DF2 made the structures and vibrations, from starts that learned potentials proposed, and r²SCAN+rVV10, optB88-vdW and RPBE are single points on those structures. optB88-vdW is close kin to rev-vdW-DF2, so their agreement shows little, and RPBE has no dispersion, so it binds large fragments too weakly. A star marks what is adsorbed. Each fragment is alone in its cell on a clean face, where a film that grows is crowded and rough. Energies are electronic, with no zero-point energy unless they say so. Against 9 binding energies of H, O and small molecules on Ru, Rh and Ir, derived from measurements, the mean absolute error was 0.33 eV (29% of the mean size) in rev-vdW-DF2, 0.49 (43%) in r²SCAN+rVV10, 0.33 (29%) in optB88-vdW and 0.29 (25%) in RPBE. In rev-vdW-DF2, all of them were too strong. RPBE's error is mostly that of NH₃ and two alkanes, which it binds too weakly or not at all. In rev-vdW-DF2, 7 differences between them of over 0.2 eV (0.61 on average) were 25% off, and 100% had the right sign. So rev-vdW-DF2 missed our pass mark (0.2 eV and 25%, with differences under 50% off and 85% right in sign). Trends between faces are barely tested. No measured case had a halogen, a precursor or a large ligand, or was on Mo or a compound. In all 26 whole reactions that were checked against tabulated enthalpies (of metal halides, carbonyls and RuO₄), all four methods put the way from the gaseous precursor to the film too far uphill, by a mean 1.6 to 1.9 eV a molecule (47% to 57% of the mean size). Their spread doesn't show this error, and how it's shared among the steps is unknown."], "members": [{"member": "Pt(111)", "note": "Pt(CH3)3(Cp)* is taken as it lands from the gas, with no full bond from its Pt to the slab. A form with one may be much lower, and may be the one in which it lands on another face. Pt(CH3)2(Cp)* has a ring that lies on the slab, and holds its Pt by only one carbon, so it's well on the way to splitting.", "rev-vdW-DF2": -2.21, "r²SCAN+rVV10": -2.52, "optB88-vdW": -2.16, "RPBE": -1.43}, {"member": "PtSi(011)", "note": "Pt(CH3)3(Cp)* is taken as it lands from the gas, with no full bond from its Pt to the slab. A form with one may be much lower, and may be the one in which it lands on another face.", "rev-vdW-DF2": -2.98, "r²SCAN+rVV10": -3.38, "optB88-vdW": -2.93, "RPBE": -2.26}], "agreement": {"margin": 0.05, "all methods but RPBE": {"on_each_member's_sign": {"agree": 2, "disagree": 0}, "on_each_pair's_order": {"agree": 1, "disagree": 0}}, "all methods": {"on_each_member's_sign": {"agree": 2, "disagree": 0}, "on_each_pair's_order": {"agree": 1, "disagree": 0}}, "r²SCAN+rVV10 against rev-vdW-DF2": {"on_each_member's_sign": {"agree": 2, "disagree": 0}, "on_each_pair's_order": {"agree": 1, "disagree": 0}, "mean_difference": -0.355, "mean_absolute_difference_as_percent_of_the_mean_size": 13.7, "mean_absolute_difference_in_changes_between_members_as_percent_of_their_mean_size": 11.7}, "optB88-vdW against rev-vdW-DF2": {"on_each_member's_sign": {"agree": 2, "disagree": 0}, "on_each_pair's_order": {"agree": 1, "disagree": 0}, "mean_difference": 0.05, "mean_absolute_difference_as_percent_of_the_mean_size": 1.9, "mean_absolute_difference_in_changes_between_members_as_percent_of_their_mean_size": 0.0}, "RPBE against rev-vdW-DF2": {"on_each_member's_sign": {"agree": 2, "disagree": 0}, "on_each_pair's_order": {"agree": 1, "disagree": 0}, "mean_difference": 0.75, "mean_absolute_difference_as_percent_of_the_mean_size": 28.9, "mean_absolute_difference_in_changes_between_members_as_percent_of_their_mean_size": 7.8}}}, {"quantity": "the barrier, as the rise from the reactants to the highest of them, the top and the products, in eV", "methods_and_checks": ["Plane-wave PAW DFT. rev-vdW-DF2 made the structures and vibrations, from starts that learned potentials proposed, and r²SCAN+rVV10, optB88-vdW and RPBE are single points on those structures. optB88-vdW is close kin to rev-vdW-DF2, so their agreement shows little, and RPBE has no dispersion, so it binds large fragments too weakly. A star marks what is adsorbed. Each fragment is alone in its cell on a clean face, where a film that grows is crowded and rough. Energies are electronic, with no zero-point energy unless they say so. Against 15 barriers of small molecules on Ru, Rh, Ir and NiAl, derived from measurements (three are those of functionals that match molecular beams, one of them RPBE), the mean absolute error was 0.41 eV (46% of the mean size) in rev-vdW-DF2, 0.50 (55%) in r²SCAN+rVV10, 0.35 (39%) in optB88-vdW and 0.16 (18%) in RPBE. On average rev-vdW-DF2 put the 7 from the gas 0.56 eV (77%) too low, the 5 splittings on the surface 0.29 eV (31%) too low and the 3 recombinations 0.28 eV (22%) too high. In rev-vdW-DF2, 29 differences between them of over 0.2 eV (0.87 on average) were 58% off, and 86% had the right sign. So rev-vdW-DF2 missed our pass mark (0.2 eV and 25%, with differences under 50% off and 85% right in sign). RPBE met it. Trends between faces are barely tested. No measured case had a halogen, a precursor or a large ligand, or was on Mo or a silicide. In all 26 whole reactions that were checked against tabulated enthalpies (of metal halides, carbonyls and RuO₄), all four methods put the way from the gaseous precursor to the film too far uphill, by a mean 1.6 to 1.9 eV a molecule (47% to 57% of the mean size). Their spread doesn't show this error, and how it's shared among the steps is unknown."], "members": [{"member": "Pt(111)", "note": "Pt(CH3)3(Cp)* is taken as it lands from the gas, with no full bond from its Pt to the slab. A form with one may be much lower, and may be the one in which it lands on another face. Pt(CH3)2(Cp)* has a ring that lies on the slab, and holds its Pt by only one carbon, so it's well on the way to splitting.", "r²SCAN+rVV10": 1.33, "optB88-vdW": 1.45, "RPBE": 1.48}, {"member": "PtSi(011)", "note": "Pt(CH3)3(Cp)* is taken as it lands from the gas, with no full bond from its Pt to the slab. A form with one may be much lower, and may be the one in which it lands on another face.", "rev-vdW-DF2": 0.38, "r²SCAN+rVV10": 0.42, "optB88-vdW": 0.36, "RPBE": 0.52}]}]}